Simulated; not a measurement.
{"formula": "AuSn3P", "space_group": "P2_1/m", "property": "plasma frequency and Fermi velocity", "method": {"name": "r²SCAN+rVV10", "program": "The DFT code and BoltzTraP2 26.3.1", "known_error": "In our tests on 28 metals, its plasma frequencies missed the measured ones by 13% in the median and were mostly too high, most of all in the magnets Fe and FeSn, at 1.7 and 2.6 times the measured."}, "notes": ["BoltzTraP2 interpolated the bands from 1665 irreducible k-points. The sums over the Fermi surface are at 300 K, without spin–orbit coupling. The plasma frequency is Drude's, unscreened. All electrons are taken to have one mean free path λ, which isn't calculated. Correlations that make electrons heavier are left out."], "values": {"plasma_frequency_eV": 4.79, "rms_fermi_velocity_1e5_m_per_s": 8.81, "resistivity_times_mean_free_path_1e-16_ohm_m2": 19.5, "lowest_plasma_frequency_eV": 3.67, "highest_plasma_frequency_eV": 5.98, "resistivity_times_mean_free_path_along_best_axis_1e-16_ohm_m2": 12.8, "resistivity_times_mean_free_path_along_worst_axis_1e-16_ohm_m2": 31.5}, "structure": {"cell": {"a": 7.587, "b": 4.012, "c": 8.828, "beta": 111.71}, "sites": [["Au", "2e", 0.0735, 0.25, 0.3151], ["Sn", "2e", 0.1716, 0.25, 0.6765], ["Sn", "2e", 0.2201, 0.25, 0.0539], ["Sn", "2e", 0.6501, 0.25, 0.5957], ["P", "2e", 0.5413, 0.25, 0.838]], "relaxed_in": "r²SCAN+rVV10", "starting_structure": "a calculated one from the Alexandria database"}, "ground_state": {"method": "r²SCAN+rVV10", "program": "dft", "energy_above_hull_meV_per_atom": 92, "magnetic_order": "none"}, "notes_on_the_results": {"notes": ["The plasma frequency is 5.98 eV along b, 4.43 at 10° from c and 3.67 at 10° from the normal to the bc plane, with a root mean square of 4.79. On their own k-mesh, these sums have 0.28 states per eV and atom at the Fermi level.", "The resistivity times λ is 12.8 × 10⁻¹⁶ Ω m² along b, 22.6 at 10° from c and 31.5 at 10° from the normal to the bc plane, with a harmonic mean of 19.5."]}, "run_times": {"this_property": ["r²SCAN+rVV10 single point with band energies, 8 runs (10 atoms, 192 k-points): from 11 s (bands at 84 k-points) to 32 s (bands at 832 k-points) on 16 vCPUs (AMD EPYC), summing to 3.2 min.", "BoltzTraP2, band interpolation and Boltzmann transport, 4 runs (10 atoms): from 8 s (7 bands, 84 irreducible k-points) to 16 s (8 bands, 1,665 irreducible k-points) on 4 vCPUs (AMD EPYC), summing to 41 s.", "Together these used 55 vCPU-minutes."]}}